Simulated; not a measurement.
{"formula": "Yb(OH)2Cl", "space_group": "Pnma", "property": "effective masses", "method": {"name": "r²SCAN+rVV10 without spin–orbit coupling or phonons, as the bare bands' conductivity masses, averaged over each edge's carriers at 300 K", "program": "The DFT code and BoltzTraP2 26.3.1"}, "notes": ["The layers lie in the bc plane.", "A carrier's mass is the harmonic mean over directions.", "The distance to the next band is the least at one k-point, among the states within 0.1 eV of the edge.", "Spin–orbit coupling on its heavy atoms can change the masses markedly.", "The moments are held in their order, which a real crystal may have lost at 300 K. Another order, even of nearly the same energy, can halve or double a heavy mass.", "Values are capped at 50 mₑ. A heavier mass is only rough, and the interpolation's noise can make it far too light.", "Coordinates of k are in the reciprocal axes of the conventional cell.", "The remaining notes are on the crystal's structure and ground state.", "r²SCAN binds trivalent Yb too weakly, by about 0.6 eV for each Yb atom beyond its usual error, and divalent YbCl₂ by 0.4, in our tests against measurement. It also puts Yb's filled 4f levels too high, which narrows the gap of a compound of divalent Yb or closes it.", "Beside the open 4f shell of trivalent Ce, Eu or Yb, the gap in r²SCAN+rVV10 usually opens at the 4f levels, and was 4 to 8 times too narrow in our tests on five oxides.", "r²SCAN+rVV10 can choose the wrong magnetic order, or give one to a crystal that really has none."], "caution": "Some of these results are doubtful; see the notes after them.", "values": {"electron_mass_mₑ": "over 50", "electron_masses_by_direction_mₑ": {"along b": "over 50", "along c": "over 50", "along a": "over 50"}, "electron_mass_within_layers_mₑ": "over 50", "electron_density_of_states_mass_mₑ": 43, "effective_density_of_conduction_states_at_300_K_per_cm3": 7e+21, "conduction_bottom_at": "zone-boundary point k = (0.5, 0.5, 0.5)", "distance_to_the_next_conduction_band_of_its_spin_eV": 0.0, "hole_mass_mₑ": 2.1, "hole_masses_by_direction_mₑ": {"along c": 1.0, "along a": 4.7, "along b": 5.2}, "hole_mass_within_layers_mₑ": 1.7, "hole_density_of_states_mass_mₑ": 2.8, "effective_density_of_valence_states_at_300_K_per_cm3": 1.2e+20, "valence_top_at": "Γ", "distance_to_the_next_valence_band_of_its_spin_eV": 0.02}, "structure": {"cell": {"a": 12.559, "b": 3.53, "c": 6.111}, "sites": [["Yb", "4c", 0.0546, 0.25, 0.2485], ["O", "4c", 0.0453, 0.25, 0.6322], ["O", "4c", 0.4185, 0.25, 0.4986], ["H", "4c", 0.1165, 0.25, 0.6937], ["H", "4c", 0.3453, 0.25, 0.4484], ["Cl", "4c", 0.2869, 0.25, 0.8946]], "relaxed_in": "r²SCAN+rVV10", "starting_structure": "a measured one from the Crystallography Open Database"}, "ground_state": {"method": "r²SCAN+rVV10", "program": "dft", "energy_above_hull_meV_per_atom": 0, "magnetic_order": "antiferromagnetic", "kind_of_order_is_decided_in_this_method": false}, "notes_on_the_results": {"notes": ["Electrons, whose edge lies at the zone-boundary point k = (0.5, 0.5, 0.5): 97 mₑ along b, 280 along c and 8800 along a, with a harmonic mean of 210. Within the layers the mass runs from 97 mₑ along b to 280 along c, with a harmonic mean of 140. Their density-of-states mass, with all bands and valleys, is 42.7 mₑ. Two bands of one spin meet at the edge, to within 5 meV.", "HSE06 puts the conduction bottom at zone-boundary point k = (0, 0.5, 0.5), so the electrons' masses may differ from these.", "The gap of these bands, 0.71 eV, is well under HSE06's, 4.01, so their edges may be other states than the real ones, or have other shapes.", "The remaining notes are on the crystal's structure and ground state.", "The magnetic order is undecided, since the lowest states are too close to rank with confidence.", "The gap depends on the order: in r²SCAN+rVV10 and on the same k-points, another state, with a net moment of 0.5 μB per formula unit, has a gap that is 0.07 eV narrower."], "on_the_method": {"known_error": "We have no test on magnets or on bands as narrow as its electrons', whose masses depend strongly on the functional, and whose real carriers often hop as small polarons."}}, "run_times": {"this_property": ["r²SCAN+rVV10 single point with band energies, 5 runs (24 atoms, 162 k-points, spin-polarised): from 46 s (bands at 50 k-points) to 2.2 min (bands at 320 k-points) on 16 vCPUs (AMD EPYC), summing to 7.2 min.", "BoltzTraP2, band interpolation and Boltzmann transport (24 atoms, 22 bands, 284 irreducible k-points): 7 s on 4 vCPUs (AMD EPYC).", "Together these used 1.9 vCPU-hours."]}}